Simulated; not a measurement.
{"series": "The ions of HfCl₂₋ₙBrₙ, in the gas", "what_changes": "the number of Cl ligands that Br replaces, n", "about": "These values are gathered from the members' own records, and the series may have further members that aren't given here. A pair of members is compared in the methods that have both. The methods disagree on it if two put it in opposite orders, each by more than any stated margin, and it's otherwise too close to tell if one is within that margin. Signs are counted likewise. A percentage is null where the mean size is within the margin. Agreement between methods doesn't show that they're right.", "quantities": [{"quantity": "the vertical ionisation energy, in eV", "methods_and_checks": ["Single points in PySCF, in a triple-zeta basis with diffuse functions (quadruple zeta for CCSD(T)), on ωB97X-D3(BJ) structures, with a shared spin–orbit shift and, unless the value is vertical, zero-point energy. A member may never have been made. The check that follows covers only the members that are marked as within it. On 24 measured vertical ionisation energies of transition metals' compounds (d⁰ and d¹⁰ halides and oxides, metallocenes and two carbonyls), ωB97M-V is off by a mean of 0.22 eV (2.3%), which passes the limit of 5% that was set beforehand, as do its trends."], "members": [{"member": "HfCl2", "note": "In the reference determinant of CCSD(T), HfCl2 is a mixture of spins (⟨S²⟩ is 0.51, against 0.00 for a pure singlet), which makes CCSD(T) and B2GP-PLYP-D3(BJ) less sure.", "ωB97M-V": 8.28, "PBE0-D3(BJ)": 8.09, "r²SCAN-D4": 8.15, "B2GP-PLYP-D3(BJ)": 8.03, "CCSD(T)": 8.15}, {"member": "HfClBr", "note": "In ωB97M-V, HfClBr is a mixture of spins (⟨S²⟩ is 0.17, against 0.00 for a pure singlet), and no energy is corrected for that.", "ωB97M-V": 8.24, "PBE0-D3(BJ)": 8.04, "r²SCAN-D4": 8.12, "B2GP-PLYP-D3(BJ)": 7.97, "CCSD(T)": 8.08}, {"member": "HfBr2", "note": "In ωB97M-V, HfBr2 is a mixture of spins (⟨S²⟩ is 0.19, against 0.00 for a pure singlet), and no energy is corrected for that.", "ωB97M-V": 8.16, "PBE0-D3(BJ)": 7.94, "r²SCAN-D4": 8.03, "B2GP-PLYP-D3(BJ)": 7.88, "CCSD(T)": 8.0}], "agreement": {"margin": 0.05, "all methods": {"on_each_member's_sign": {"agree": 3, "disagree": 0}, "on_each_pair's_order": {"agree": 2, "disagree": 0, "too_close_to_tell": 1}}, "PBE0-D3(BJ) against ωB97M-V": {"on_each_member's_sign": {"agree": 3, "disagree": 0}, "on_each_pair's_order": {"agree": 2, "disagree": 0, "too_close_to_tell": 1}, "mean_difference": -0.203, "mean_absolute_difference_as_percent_of_the_mean_size": 2.5, "mean_absolute_difference_in_changes_between_members_as_percent_of_their_mean_size": 25.0}, "r²SCAN-D4 against ωB97M-V": {"on_each_member's_sign": {"agree": 3, "disagree": 0}, "on_each_pair's_order": {"agree": 2, "disagree": 0, "too_close_to_tell": 1}, "mean_difference": -0.127, "mean_absolute_difference_as_percent_of_the_mean_size": 1.5, "mean_absolute_difference_in_changes_between_members_as_percent_of_their_mean_size": 8.3}, "B2GP-PLYP-D3(BJ) against ωB97M-V": {"on_each_member's_sign": {"agree": 3, "disagree": 0}, "on_each_pair's_order": {"agree": 2, "disagree": 0, "too_close_to_tell": 1}, "mean_difference": -0.267, "mean_absolute_difference_as_percent_of_the_mean_size": 3.2, "mean_absolute_difference_in_changes_between_members_as_percent_of_their_mean_size": 25.0}, "CCSD(T) against ωB97M-V": {"on_each_member's_sign": {"agree": 3, "disagree": 0}, "on_each_pair's_order": {"agree": 2, "disagree": 0, "too_close_to_tell": 1}, "mean_difference": -0.15, "mean_absolute_difference_as_percent_of_the_mean_size": 1.8, "mean_absolute_difference_in_changes_between_members_as_percent_of_their_mean_size": 25.0}}}, {"quantity": "the adiabatic ionisation energy, in eV", "methods_and_checks": ["Single points in PySCF, in a triple-zeta basis with diffuse functions (quadruple zeta for CCSD(T)), on ωB97X-D3(BJ) structures, with a shared spin–orbit shift and, unless the value is vertical, zero-point energy. A member may never have been made. Each ion has the lowest form that any start reached. Other isomers weren't searched for, and may lie lower. The check that follows covers only the members that are marked as within it. On 23 measured adiabatic ionisation energies of transition metals' compounds (small oxides, carbonyls, Cp compounds and three monofluorides), ωB97M-V is off by a mean of 0.22 eV (2.9%), which passes the limit of 5% that was set beforehand, as do its trends."], "members": [{"member": "HfCl2", "note": "In the reference determinant of CCSD(T), HfCl2 is a mixture of spins (⟨S²⟩ is 0.51, against 0.00 for a pure singlet), which makes CCSD(T) and B2GP-PLYP-D3(BJ) less sure.", "ωB97M-V": 7.66, "PBE0-D3(BJ)": 7.4, "r²SCAN-D4": 7.34, "B2GP-PLYP-D3(BJ)": 7.46, "CCSD(T)": 7.61}, {"member": "HfClBr", "note": "In ωB97M-V, HfClBr is a mixture of spins (⟨S²⟩ is 0.17, against 0.00 for a pure singlet), and no energy is corrected for that.", "ωB97M-V": 7.62, "PBE0-D3(BJ)": 7.34, "r²SCAN-D4": 7.29, "B2GP-PLYP-D3(BJ)": 7.39, "CCSD(T)": 7.56}, {"member": "HfBr2", "note": "In ωB97M-V, HfBr2 is a mixture of spins (⟨S²⟩ is 0.19, against 0.00 for a pure singlet), and no energy is corrected for that.", "ωB97M-V": 7.57, "PBE0-D3(BJ)": 7.29, "r²SCAN-D4": 7.24, "B2GP-PLYP-D3(BJ)": 7.32, "CCSD(T)": 7.5}], "agreement": {"margin": 0.05, "all methods": {"on_each_member's_sign": {"agree": 3, "disagree": 0}, "on_each_pair's_order": {"agree": 1, "disagree": 0, "too_close_to_tell": 2}}, "PBE0-D3(BJ) against ωB97M-V": {"on_each_member's_sign": {"agree": 3, "disagree": 0}, "on_each_pair's_order": {"agree": 1, "disagree": 0, "too_close_to_tell": 2}, "mean_difference": -0.273, "mean_absolute_difference_as_percent_of_the_mean_size": 3.6, "mean_absolute_difference_in_changes_between_members_as_percent_of_their_mean_size": 22.2}, "r²SCAN-D4 against ωB97M-V": {"on_each_member's_sign": {"agree": 3, "disagree": 0}, "on_each_pair's_order": {"agree": 1, "disagree": 0, "too_close_to_tell": 2}, "mean_difference": -0.327, "mean_absolute_difference_as_percent_of_the_mean_size": 4.3, "mean_absolute_difference_in_changes_between_members_as_percent_of_their_mean_size": 11.1}, "B2GP-PLYP-D3(BJ) against ωB97M-V": {"on_each_member's_sign": {"agree": 3, "disagree": 0}, "on_each_pair's_order": {"agree": 1, "disagree": 0, "too_close_to_tell": 2}, "mean_difference": -0.227, "mean_absolute_difference_as_percent_of_the_mean_size": 3.0, "mean_absolute_difference_in_changes_between_members_as_percent_of_their_mean_size": 55.6}, "CCSD(T) against ωB97M-V": {"on_each_member's_sign": {"agree": 3, "disagree": 0}, "on_each_pair's_order": {"agree": 1, "disagree": 0, "too_close_to_tell": 2}, "mean_difference": -0.06, "mean_absolute_difference_as_percent_of_the_mean_size": 0.8, "mean_absolute_difference_in_changes_between_members_as_percent_of_their_mean_size": 22.2}}}, {"quantity": "the adiabatic electron affinity, in eV", "methods_and_checks": ["Single points in PySCF, in a triple-zeta basis with diffuse functions (quadruple zeta for CCSD(T)), on ωB97X-D3(BJ) structures, with a shared spin–orbit shift and, unless the value is vertical, zero-point energy. A member may never have been made. Each ion has the lowest form that any start reached. Other isomers weren't searched for, and may lie lower. The check that follows covers only the members that are marked as within it. On 36 measured adiabatic electron affinities of transition metals' compounds (mostly oxides and carbonyls, with only two halides), ωB97M-V is off by a mean of 0.20 eV (9.8%), which passes the limit of 12% that was set beforehand, as do its trends."], "members": [{"member": "HfCl2", "note": "In the reference determinant of CCSD(T), HfCl2 is a mixture of spins (⟨S²⟩ is 0.51, against 0.00 for a pure singlet), which makes CCSD(T) and B2GP-PLYP-D3(BJ) less sure.", "ωB97M-V": 1.25, "PBE0-D3(BJ)": 1.28, "r²SCAN-D4": 1.24, "B2GP-PLYP-D3(BJ)": 1.35, "CCSD(T)": 1.35}, {"member": "HfClBr", "note": "In ωB97M-V, HfClBr is a mixture of spins (⟨S²⟩ is 0.17, against 0.00 for a pure singlet), and no energy is corrected for that.", "ωB97M-V": 1.3, "PBE0-D3(BJ)": 1.32, "r²SCAN-D4": 1.27, "B2GP-PLYP-D3(BJ)": 1.39, "CCSD(T)": 1.4}, {"member": "HfBr2", "note": "In ωB97M-V, HfBr2 is a mixture of spins (⟨S²⟩ is 0.19, against 0.00 for a pure singlet), and no energy is corrected for that.", "ωB97M-V": 1.35, "PBE0-D3(BJ)": 1.35, "r²SCAN-D4": 1.3, "B2GP-PLYP-D3(BJ)": 1.43, "CCSD(T)": 1.44}], "agreement": {"margin": 0.05, "all methods": {"on_each_member's_sign": {"agree": 3, "disagree": 0}, "on_each_pair's_order": {"agree": 1, "disagree": 0, "too_close_to_tell": 2}}, "PBE0-D3(BJ) against ωB97M-V": {"on_each_member's_sign": {"agree": 3, "disagree": 0}, "on_each_pair's_order": {"agree": 1, "disagree": 0, "too_close_to_tell": 2}, "mean_difference": 0.0167, "mean_absolute_difference_as_percent_of_the_mean_size": 1.3, "mean_absolute_difference_in_changes_between_members_as_percent_of_their_mean_size": 30.0}, "r²SCAN-D4 against ωB97M-V": {"on_each_member's_sign": {"agree": 3, "disagree": 0}, "on_each_pair's_order": {"agree": 1, "disagree": 0, "too_close_to_tell": 2}, "mean_difference": -0.03, "mean_absolute_difference_as_percent_of_the_mean_size": 2.3, "mean_absolute_difference_in_changes_between_members_as_percent_of_their_mean_size": 40.0}, "B2GP-PLYP-D3(BJ) against ωB97M-V": {"on_each_member's_sign": {"agree": 3, "disagree": 0}, "on_each_pair's_order": {"agree": 1, "disagree": 0, "too_close_to_tell": 2}, "mean_difference": 0.09, "mean_absolute_difference_as_percent_of_the_mean_size": 6.9, "mean_absolute_difference_in_changes_between_members_as_percent_of_their_mean_size": 20.0}, "CCSD(T) against ωB97M-V": {"on_each_member's_sign": {"agree": 3, "disagree": 0}, "on_each_pair's_order": {"agree": 1, "disagree": 0, "too_close_to_tell": 2}, "mean_difference": 0.0967, "mean_absolute_difference_as_percent_of_the_mean_size": 7.4, "mean_absolute_difference_in_changes_between_members_as_percent_of_their_mean_size": 10.0}}}, {"quantity": "the peak of the total cross section for ionisation by electrons, in Å²", "methods_and_checks": ["The binary-encounter-Bethe (BEB) model, on PySCF's Hartree–Fock orbitals with its threshold moved to DFT's ionisation energy, or on G₀W₀'s levels from ωB97X-D3(BJ). Both have core potentials beyond Ne. On 1 measured peak cross section of a transition metal's compound, BEB on Hartree–Fock's levels is off by 0.30 Å² (2.0%), but that is too few to judge."], "members": [{"member": "HfCl2", "note": "In the reference determinant of CCSD(T), HfCl2 is a mixture of spins (⟨S²⟩ is 0.51, against 0.00 for a pure singlet), which makes CCSD(T) and B2GP-PLYP-D3(BJ) less sure.", "BEB on Hartree–Fock's levels": 11.0, "BEB on G₀W₀'s levels": 12.1}, {"member": "HfClBr", "note": "In ωB97M-V, HfClBr is a mixture of spins (⟨S²⟩ is 0.17, against 0.00 for a pure singlet), and no energy is corrected for that.", "BEB on Hartree–Fock's levels": 11.9, "BEB on G₀W₀'s levels": 13.0}, {"member": "HfBr2", "note": "In ωB97M-V, HfBr2 is a mixture of spins (⟨S²⟩ is 0.19, against 0.00 for a pure singlet), and no energy is corrected for that.", "BEB on Hartree–Fock's levels": 12.8, "BEB on G₀W₀'s levels": 14.0}], "agreement": {"BEB on G₀W₀'s levels against BEB on Hartree–Fock's levels": {"on_each_member's_sign": {"agree": 3, "disagree": 0}, "on_each_pair's_order": {"agree": 3, "disagree": 0}, "mean_difference": 1.13, "mean_absolute_difference_as_percent_of_the_mean_size": 9.5, "mean_absolute_difference_in_changes_between_members_as_percent_of_their_mean_size": 5.6}}}, {"quantity": "the mean static electronic polarisability, in Å³", "methods_and_checks": ["ωB97M-V without its VV10 term, in PySCF, with all electrons in x2c-TZVPPall and diffuse functions. The polarisability is the electronic part alone, from the dipole in small static fields. The check that follows covers only the members that are marked as within it. On 16 measured polarisabilities (of hydrides, halides, three metallocenes and OsO4), ωB97M-V is off by a mean of 0.31 Å³ (3.6%), which passes the limit of 6% that was set beforehand, as do its trends."], "members": [{"member": "HfCl2", "note": "In the reference determinant of CCSD(T), HfCl2 is a mixture of spins (⟨S²⟩ is 0.51, against 0.00 for a pure singlet), which makes CCSD(T) and B2GP-PLYP-D3(BJ) less sure.", "ωB97M-V": 12.6}, {"member": "HfClBr", "note": "In ωB97M-V, HfClBr is a mixture of spins (⟨S²⟩ is 0.17, against 0.00 for a pure singlet), and no energy is corrected for that.", "ωB97M-V": 13.5}, {"member": "HfBr2", "note": "In ωB97M-V, HfBr2 is a mixture of spins (⟨S²⟩ is 0.19, against 0.00 for a pure singlet), and no energy is corrected for that.", "ωB97M-V": 14.6}]}]}